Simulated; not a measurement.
{"formula": "LaMn2C2", "space_group": "Fddd", "property": "orbital make-up of the electronic states", "method": {"name": "r²SCAN, with Löwdin's projections of the states", "program": "our DFT code", "known_error": "In our tests on 61 crystals, our DFT code and VASP agreed within 0.05 eV on a centre and 1 point on a share nine times in ten, but another choice of orbitals often changes a share by 10 to 60% of itself, and typically moves a centre by 0.1 eV, or by 0.3 for an early metal's d and 0.7 for a metal's p."}, "notes": ["Our DFT code projects the states on free atoms' orbitals, made orthogonal by Löwdin's method, and our own script averages over energy, so counts and shares are approximate.", "A shell's centre is the mean energy of the middle 80% of its filled states, over all its element's atoms, and its marks are the means around their 10% and 90% points. Its count includes its share of the bonds, so a formally empty shell has one too.", "Energies are from the Fermi level, and states are counted down to −12 eV, or −17 for La 5d and C 2p. A shell may have gaps between its marks, so its centre is a mean and needn't be a level. Weight in a distant band can pull a mark far out, and the centre too.", "Densities of states are of both spins, and are converged to about 5%, except beside narrow peaks and in dips. Those at the Fermi level are averaged over about 0.1 eV, so beside a steep edge they take in its tail.", "The rest of the states lies in shells that aren't named, such as most elements' outer s, or in no orbital, as between the atoms. Most metals' empty p shells aren't projected on, so their neighbours' counts and shares take in part of that weight.", "The d shell of La is wide enough to take in part of the neighbours' states, so its weight in the filled states and at the Fermi level can be too high.", "The f shell of La is empty in the free atom, so its count is mixed in from other states, and its weight in the filled states and at the Fermi level depends much on the projection.", "The remaining notes are on the crystal's structure and ground state.", "r²SCAN can give a metal moments that are too large, or that the real one lacks, and can choose the wrong order."], "caution": "The crystal's structure or ground state is in some doubt; see the notes after the results.", "structure": {"origin_choice": 2, "cell": {"a": 6.286, "b": 8.865, "c": 9.366}, "sites": [["La", "8a", 0.125, 0.125, 0.125], ["Mn", "16g", 0.125, 0.125, 0.4916], ["C", "16f", 0.125, 0.4414, 0.125]], "relaxed_in": "r²SCAN", "starting_structure": "a calculated one from the Alexandria database"}, "values": {"filled_shells": {"La 5d": {"electrons_per_atom": 2.2, "centre_eV": null, "lower_mark_eV": null, "upper_mark_eV": -0.5}, "La 4f": {"electrons_per_atom": 0.2, "centre_eV": -2.38, "lower_mark_eV": -6.4, "upper_mark_eV": -0.3}, "Mn 3d": {"electrons_per_atom": 5.6, "centre_eV": -2.87, "lower_mark_eV": -5.4, "upper_mark_eV": -0.8}, "C 2p": {"electrons_per_atom": 3.4, "centre_eV": -3.94, "lower_mark_eV": -5.5, "upper_mark_eV": -1.7}}, "states_at_the_fermi_level_per_eV_per_atom": 0.52, "mean_states_per_eV_per_atom_in_ranges_from_the_fermi_level": {"−1.5 to 0 eV": 0.52, "−0.3 to 0 eV": 0.63, "0 to 0.3 eV": 0.61, "0 to 1.5 eV": 0.65}, "shares_at_the_fermi_level_percent": {"Mn 3d": 62, "La 5d": 19, "C 2p": 11, "La 4f": 3, "the rest": 5}, "states_at_the_fermi_level_per_eV_per_atom_of_its_element": {"La 5d": 0.49, "La 4f": 0.077, "Mn 3d": 0.79, "C 2p": 0.15}}, "ground_state": {"method": "r²SCAN", "program": "our DFT code", "energy_above_hull_meV_per_atom": 93, "magnetic_order": "antiferromagnetic"}, "notes_on_the_results": {"notes": ["Part of La 5d lies far down, among the s bands, which pull its lower mark down to −10.1 eV, and can pull its centre too, which comes out at −3.46 eV, so neither is given as a value.", "Within 1.5 eV of the Fermi level the density of states, per eV and atom and averaged over about 0.1 eV, is highest (0.97) at the lower end of that range. Within 1.5 eV of the Fermi level it is lowest (0.27) at −0.50 eV.", "The remaining notes are on the crystal's structure and ground state.", "Another structure of this formula, one from OQMD in space group I4/mmm, lies 30 meV per atom below the crystal."]}, "run_times": {"this_property": ["Our DFT code, r²SCAN single point with density of states (10 atoms, 8×8×8 k-mesh, 15×15×15 k-mesh for the density of states, spin-polarised): 1.8 min on 16 vCPUs (AMD EPYC)."]}}